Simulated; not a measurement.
{"formula": "CaLa2Rh4Sn3", "space_group": "P-4m2", "property": "plasma frequency and Fermi velocity", "method": {"name": "r²SCAN", "program": "The DFT code and BoltzTraP2 26.3.1", "known_error": "In our tests on 28 metals, its plasma frequencies missed the measured ones by 13% in the median and were mostly too high, most of all in the magnets Fe and FeSn, at 1.7 and 2.6 times the measured."}, "notes": ["BoltzTraP2 interpolated the bands from 105 irreducible k-points. The sums over the Fermi surface are at 300 K, without spin–orbit coupling. The plasma frequency is Drude's, unscreened. All electrons are taken to have one mean free path λ, which isn't calculated. Correlations that make electrons heavier are left out."], "structure": {"cell": {"a": 4.42, "c": 11.434}, "sites": [["Ca", "1a", 0, 0, 0], ["La", "2g", 0, 0.5, 0.262], ["Rh", "1c", 0.5, 0.5, 0.5], ["Rh", "1d", 0, 0, 0.5], ["Rh", "2g", 0, 0.5, 0.8518], ["Sn", "1b", 0.5, 0.5, 0], ["Sn", "2g", 0, 0.5, 0.6232]], "relaxed_in": "r²SCAN", "starting_structure": "a calculated one from the Alexandria database"}, "values": {"plasma_frequency_eV": 2.98, "rms_fermi_velocity_1e5_m_per_s": 3.37, "resistivity_times_mean_free_path_1e-16_ohm_m2": 20.1, "lowest_plasma_frequency_eV": 2.26, "highest_plasma_frequency_eV": 3.29, "resistivity_times_mean_free_path_along_best_axis_1e-16_ohm_m2": 16.6, "resistivity_times_mean_free_path_along_worst_axis_1e-16_ohm_m2": 35.0}, "ground_state": {"method": "r²SCAN", "program": "dft", "energy_above_hull_meV_per_atom": 66, "magnetic_order": "none"}, "notes_on_the_results": {"notes": ["The plasma frequency is 3.29 eV in the ab plane and 2.26 along c, with a root mean square of 2.98. On their own k-mesh, these sums have 0.67 states per eV and atom at the Fermi level.", "The resistivity times λ is 16.6 × 10⁻¹⁶ Ω m² in the ab plane and 35.0 along c, with a harmonic mean of 20.1."]}, "run_times": {"this_property": ["r²SCAN single point with band energies (10 atoms, 196 k-points, bands at 45 k-points): 32 s on 4 vCPUs (AMD EPYC).", "r²SCAN single point with band energies, 2 runs (10 atoms, 196 k-points): 11 s (bands at 105 k-points) and 38 s (bands at 320 k-points) on 16 vCPUs (AMD EPYC).", "BoltzTraP2, band interpolation and Boltzmann transport, 2 runs (10 atoms, 10 bands): 3 s (45 irreducible k-points) and 3 s (105 irreducible k-points) on 4 vCPUs (AMD EPYC).", "Together these used 16 vCPU-minutes."]}}